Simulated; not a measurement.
{"formula": "Cu5MoCl12", "space_group": "C2/m", "property": "orbital make-up of the electronic states", "method": {"name": "r²SCAN+U+rVV10 (U = 3 eV on Cu and 2.7 eV on Mo), with Löwdin's projections of the states", "program": "our DFT code", "known_error": "In our tests on eleven compounds of Cr to Ni, VASP's U, which acts on other orbitals than our DFT code's, gave the d states 1 to 9 points more of the valence edge, in one made the lowest empty state another band's, and moved the d states' centre up by up to 0.4 eV and the anion's p down by up to 0.6 in the five where those were compared, while another choice of orbitals often changes a share by 10 to 60% of itself."}, "notes": ["Our DFT code projects the states on free atoms' orbitals, made orthogonal by Löwdin's method, and our own script averages over energy, so counts and shares are approximate.", "A shell's centre is the mean energy of the middle 80% of its filled states, over all its element's atoms, and its marks are the means around their 10% and 90% points. Its count includes its share of the bonds, so a formally empty shell has one too.", "Energies are from the Fermi level, and states are counted down to −12 eV, or −17 for Mo 4d and Cl 3p. A shell may have gaps between its marks, so its centre is a mean and needn't be a level. Weight in a distant band can pull a mark far out, and the centre too.", "The U lowers the filled states of the shell that it acts on and raises the empty ones, so these figures depend on its size.", "Densities of states are of both spins, and are converged to about 5%, except beside narrow peaks and in dips. Those at the Fermi level are averaged over about 0.1 eV, so beside a steep edge they take in its tail.", "The rest of the states lies in shells that aren't named, such as most elements' outer s, or in no orbital, as between the atoms. Most metals' empty p shells aren't projected on, so their neighbours' counts and shares take in part of that weight.", "The remaining notes are on the crystal's structure and ground state.", "r²SCAN+U+rVV10 can choose the wrong magnetic order, or give one to a crystal that really has none."], "caution": "The crystal's structure or ground state is in some doubt; see the notes after the results.", "structure": {"cell": {"a": 6.525, "b": 10.152, "c": 11.545, "beta": 94.8}, "sites": [["Cu", "2a", 0, 0, 0], ["Cu", "4g", 0, 0.3331, 0], ["Cu", "4h", 0, 0.171, 0.5], ["Mo", "2d", 0, 0.5, 0.5], ["Cl", "4i", 0.1523, 0, 0.3922], ["Cl", "4i", 0.3963, 0, 0.1174], ["Cl", "8j", 0.1029, 0.1662, 0.8822], ["Cl", "8j", 0.1236, 0.3286, 0.3742]], "relaxed_in": "r²SCAN+U+rVV10 (U = 3 eV on Cu and 2.7 eV on Mo)", "starting_structure": "a calculated one from the Alexandria database"}, "values": {"filled_shells": {"Cu 3d": {"electrons_per_atom": 9.5, "centre_eV": -3.86, "lower_mark_eV": -5.7, "upper_mark_eV": -1.9}, "Mo 4d": {"electrons_per_atom": 4.5, "centre_eV": -3.75, "lower_mark_eV": null, "upper_mark_eV": -1.4}, "Cl 3p": {"electrons_per_atom": 5.5, "centre_eV": -3.56, "lower_mark_eV": -5.6, "upper_mark_eV": -1.6}}, "states_at_the_fermi_level_per_eV_per_atom": 0.32, "mean_states_per_eV_per_atom_in_ranges_from_the_fermi_level": {"−1.5 to 0 eV": 0.31, "−0.3 to 0 eV": 0.19, "0 to 0.3 eV": 0.36, "0 to 1.5 eV": 0.15}, "shares_at_the_fermi_level_percent": {"Cu 3d": 60, "Cl 3p": 36, "Mo 4d": 1, "the rest": 2}, "states_at_the_fermi_level_per_eV_per_atom_of_its_element": {"Cu 3d": 0.69, "Mo 4d": 0.084, "Cl 3p": 0.17}}, "ground_state": {"method": "r²SCAN+U+rVV10", "program": "our DFT code", "energy_above_hull_meV_per_atom": 15, "magnetic_order": "antiferromagnetic", "kind_of_order_is_decided_in_this_method": false}, "notes_on_the_results": {"notes": ["Part of Mo 4d lies far down, among the s bands, which pull its lower mark down to −7.9 eV, so that isn't given as a value.", "Within 1.5 eV of the Fermi level the density of states, per eV and atom and averaged over about 0.1 eV, is highest (1.01) at the lower end of that range. Within 1.5 eV of the Fermi level it is lowest (0.000) at the upper end of that range.", "The remaining notes are on the crystal's structure and ground state.", "The crystal's relaxation began in space group P-1 with 18 atoms in the primitive cell, and ended within 0.03 Å of the higher symmetry of space group C2/m.", "The magnetic order is undecided, since the lowest states are too close to rank with confidence.", "The electrons with a U may settle in several states, and this is the lowest that a search found in this cell.", "The ground state's Fermi level lies about 0.2 eV above a gap of about 0.8 eV, with 2 electrons between them for every 36 atoms.", "The crystal comes out as a metal with its U, which suits insulators: a U favours moments, and an order of charges or orbitals that would open a gap can be missed."]}, "run_times": {"this_property": ["Our DFT code, r²SCAN+U+rVV10 single point with density of states (36 atoms, 72 k-points, 420-point k-mesh for the density of states, spin-polarised): 14 min on 16 vCPUs (Intel Xeon)."]}}